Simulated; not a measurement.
{"formula": "LaRu2Si2", "space_group": "I4/mmm", "property": "shifts of the vibrations at Γ with pressure", "method": {"name": "harmonic modes at Γ, from force constants by perturbation theory in r²SCAN, in cells with 2% less and more volume, with the shape and atoms relaxed", "program": "The DFT code, with our own scripts for the modes and their slopes", "known_error": "In our only test on a metal, Sb, the slope was nearly twice the measured one, while in 14 insulators without moments, half of 62 measured slopes, all under 10 cm⁻¹ per GPa, were met within 0.4."}, "notes": ["A Grüneisen parameter is −d ln ν/d ln V, and a slope is that times the frequency over the bulk modulus, both at zero pressure and 0 K.", "In our tests, two codes' Grüneisen parameters differed by up to 0.15 for lines above 170 cm⁻¹, and mostly by up to 0.4 for those from 90 to 150, and none under 90 was compared. For a line near 90 cm⁻¹ that pressure softens fast, they were −5.9 and −4.4.", "In our tests on 20 non-magnetic metals in r²SCAN, 1.5 times the k-points along each axis changed the highest line's Grüneisen parameter by 3% or less in 18, and by 10 and 14% in the other two.", "The k-points can move a metal's low modes far: in our tests a denser mesh raised one by half in one metal, and made a large imaginary one real in another."], "caution": "Some of these results are doubtful; see the notes after them.", "structure": {"cell": {"a": 4.228, "c": 10}, "sites": [["La", "2a", 0, 0, 0], ["Ru", "4d", 0, 0.5, 0.25], ["Si", "4e", 0, 0, 0.3583]], "relaxed_in": "r²SCAN", "starting_structure": "a calculated one from the Materials Project"}, "values": {"highest_mode_slope_cm-1_per_GPa": 2.6, "highest_mode_gruneisen_parameter": 0.79, "least_gruneisen_parameter_of_modes_from_50_cm-1": 0.77, "modes": [{"frequency_cm-1": 120, "symmetry": "Eu", "allowed_in": "infrared", "gruneisen_parameter": 2.3, "slope_cm-1_per_GPa": 2.3, "kinetic_energy_and_motion": "La 64%, Ru 32%"}, {"frequency_cm-1": 127, "symmetry": "A2u", "allowed_in": "infrared", "gruneisen_parameter": 2.5, "slope_cm-1_per_GPa": 2.7, "kinetic_energy_and_motion": "La 65%, Ru 30%"}, {"frequency_cm-1": 176, "symmetry": "B1g", "allowed_in": "Raman", "gruneisen_parameter": 1.15, "slope_cm-1_per_GPa": 1.7, "kinetic_energy_and_motion": "Ru 100%"}, {"frequency_cm-1": 205, "symmetry": "Eg", "allowed_in": "Raman", "gruneisen_parameter": 0.77, "slope_cm-1_per_GPa": 1.3, "kinetic_energy_and_motion": "Ru 82%, Si 18%"}, {"frequency_cm-1": 332, "symmetry": "A1g", "allowed_in": "Raman", "gruneisen_parameter": 1.64, "slope_cm-1_per_GPa": 4.6, "kinetic_energy_and_motion": "Si 100%"}, {"frequency_cm-1": 344, "symmetry": "A2u", "allowed_in": "infrared", "gruneisen_parameter": 0.85, "slope_cm-1_per_GPa": 2.5, "kinetic_energy_and_motion": "Si 81%, Ru 19%; stretches Ru–Si"}, {"frequency_cm-1": 374, "symmetry": "Eu", "allowed_in": "infrared", "gruneisen_parameter": 0.85, "slope_cm-1_per_GPa": 2.7, "kinetic_energy_and_motion": "Si 82%, Ru 17%; stretches Ru–Si"}, {"frequency_cm-1": 395, "symmetry": "Eg", "allowed_in": "Raman", "gruneisen_parameter": 0.79, "slope_cm-1_per_GPa": 2.6, "kinetic_energy_and_motion": "Si 82%, Ru 18%; stretches Ru–Si"}], "bulk_modulus_GPa": 119, "percent_change_of_axes_for_1_percent_of_volume": {"a": 0.2, "c": 0.59}}, "ground_state": {"method": "r²SCAN", "program": "dft", "energy_above_hull_meV_per_atom": 0, "magnetic_order": "none"}, "notes_on_the_results": {"notes": ["If it's really a metal, free electrons largely hide the infrared lines.", "A separate calculation of its harmonic spectrum, by frozen waves, found no imaginary mode at its own wavevectors."]}, "run_times": {"this_property": ["r²SCAN relaxation in a fixed cell, 5 runs (5 atoms, 972 k-points): from 14 s (1 step) to 21 s (3 steps) on 4 vCPUs (AMD EPYC), summing to 88 s.", "r²SCAN DFPT Γ-point phonons with their ground state, 3 runs (5 atoms, 972 k-points): 78 to 80 s each on 16 vCPUs (AMD EPYC), summing to 4.0 min.", "Together these used 69 vCPU-minutes."]}}